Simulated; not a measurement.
{"formula": "CaNi4O8", "space_group": "R-3m", "property": "surface energy and band edges", "of": {"face": "(0 0 0 1)", "termination": "half a plane of Ca, with 4 O at 1.81 Å beneath it as cut"}, "method": {"name": "r²SCAN+U (U = 2.4 eV on Ni) on a slab", "program": "dft"}, "notes": ["The cut leaves half of one plane on each side, and a face that ends in a whole plane can have very different values.", "The cut breaks 10.8 Ca–O (2.36 Å) bonds per nm², for the two new faces together.", "With a U, the d or f electrons at a face may have several states, and no other was sought.", "The slab is bare and stoichiometric. A learned potential (PET-OMat) chose its cut and starting positions, from which r²SCAN+U relaxed it, with its middle held.", "The remaining notes are on the crystal's structure and ground state.", "In our tests on oxides of divalent Mn or Ni, the gap in r²SCAN with a U was mostly too narrow, by up to 1.8 eV.", "r²SCAN+U can choose the wrong magnetic order, or give one to a crystal that really has none."], "caution": "Some of these results are doubtful; see the notes after them.", "values": {"surface_energy_J_per_m2": null, "ionisation_energy_eV": null, "electron_affinity_eV": null}, "structure": {"cell": {"a": 5.662, "c": 16.746}, "sites": [["Ca", "3a", 0, 0, 0], ["Ni", "3b", 0, 0, 0.5], ["Ni", "9d", 0.5, 0, 0.5], ["O", "6c", 0, 0, 0.2233], ["O", "18h", 0.1557, 0.8443, 0.1073]], "relaxed_in": "r²SCAN+U (U = 2.4 eV on Ni)", "starting_structure": "a calculated one from the Materials Project", "slab": {"atoms": 78, "thickness_A": 16.7, "surface_cell": {"a": 5.66, "b": 9.81, "gamma": 90.0}}}, "ground_state": {"method": "r²SCAN+U", "program": "dft", "energy_above_hull_meV_per_atom": 24, "magnetic_order": "antiferromagnetic"}, "notes_on_the_results": {"notes": ["The slab, or the cell that it's set against, may not have kept the crystal's state of spins and orbitals, since the slab has under a quarter of that cell's gap. So its figures are unreliable, and none is given as a value."], "on_the_method": {"known_error": "None applies, since it gives no value."}}, "run_times": {"this_property": ["The learned potential PET-OMat, first guess at the structure, which DFT may not use (26 atoms): 13 s on 4 vCPUs (Intel Xeon).", "The learned potential PET-OMat, screening and relaxations of candidate slabs, 4 runs: from 49 s (at most 96 atoms, 1 face) to 5.8 min (at most 200 atoms, 6 faces) on 16 vCPUs, summing to 10 min.", "r²SCAN+U single point, with its SCF unconverged, 4 runs (spin-polarised, cell with vacuum): from 45 min to 1.9 h (both of those: 78 atoms, 60 k-points) on 32 vCPUs (AMD EPYC), summing to 5.2 h.", "r²SCAN+U single point, with its SCF unconverged, 2 runs (78 atoms, spin-polarised, cell with vacuum): 19 min (15 k-points) and 72 min (25 k-points) on 16 vCPUs (AMD EPYC).", "r²SCAN+U single point, out of memory, 3 runs (spin-polarised, cell with vacuum): from 22 s (130 atoms, 15 k-points) to 22 s (78 atoms, 100 k-points) on 32 vCPUs (AMD EPYC), summing to 66 s.", "r²SCAN+U single point, 8 runs (spin-polarised): from 2.1 min (26 atoms, 720 k-points) to 3.4 h (78 atoms, 25 k-points, cell with vacuum) on 32 vCPUs (AMD EPYC), summing to 10 h.", "r²SCAN+U single point, 10 runs (spin-polarised): from 37 s (26 atoms, 100 k-points) to 37 min (52 atoms, 100 k-points, cell with vacuum) on 16 vCPUs, summing to 98 min.", "r²SCAN+U relaxation in a fixed cell, 5 runs (spin-polarised, cell with vacuum): from 13 min (52 atoms, 12 k-points, 8 steps) to 36 min (52 atoms, 28 k-points, 6 steps) on 16 vCPUs (AMD EPYC), summing to 2.0 h.", "r²SCAN+U relaxation in a fixed cell, 3 runs (spin-polarised, cell with vacuum): from 18 min (78 atoms, 28 k-points, 4 steps) to 91 min (78 atoms, 49 k-points, 7 steps) on 32 vCPUs (AMD EPYC), summing to 2.4 h.", "r²SCAN+U single point with band energies (130 atoms, 15 k-points, bands at 17 k-points, spin-polarised, cell with vacuum): 83 min on 32 vCPUs (Intel Xeon).", "r²SCAN+U single point with band energies, 2 runs (26 atoms, bands at 1 k-point, spin-polarised): 24 s (64 k-points) and 30 s (30 k-points) on 16 vCPUs (AMD EPYC).", "HSE06 single point with band energies (26 atoms, 30 k-points, bands at 4 k-points, spin-polarised): 14 min on 16 vCPUs (Intel Xeon).", "HSE06 single point, with its SCF unconverged (78 atoms, 6 k-points, spin-polarised, cell with vacuum): 12 min on 32 vCPUs (AMD EPYC).", "HSE06 single point, with its SCF unconverged (52 atoms, 16 k-points, spin-polarised, cell with vacuum): 17 min on 16 vCPUs (Intel Xeon).", "HSE06 single point (78 atoms, 6 k-points, spin-polarised, cell with vacuum): 2.1 h on 32 vCPUs (AMD EPYC).", "HSE06 single point, unfinished, 2 runs (52 atoms, spin-polarised, cell with vacuum): 5.0 h (12 k-points) and 6.7 h (16 k-points) on 16 vCPUs (AMD EPYC).", "Together these used 969 vCPU-hours.", "These runs were for 4 cuts of its faces together."]}}